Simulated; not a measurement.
{"formula": "Li2MnRuO6", "space_group": "C2", "property": "effective masses", "method": {"name": "r²SCAN+U without spin–orbit coupling or phonons, as the bare bands' conductivity masses, averaged over each edge's carriers at 300 K", "program": "The DFT code and BoltzTraP2 26.3.1"}, "notes": ["A carrier's mass is the harmonic mean over directions.", "The distance to the next band is the least at one k-point, among the states within 0.1 eV of the edge.", "The moments are held in their order, which a real crystal may have lost at 300 K. Another order, even of nearly the same energy, can halve or double a heavy mass.", "Values are capped at 50 mₑ. A heavier mass is only rough, and the interpolation's noise can make it far too light.", "These masses can depend strongly on the U, and with the same U two codes differed by a quarter in one of our tests. Real carriers in such a crystal may hop as small polarons, which are left out.", "The remaining notes are on the crystal's structure and ground state.", "r²SCAN+U can choose the wrong magnetic order, or give one to a crystal that really has none."], "caution": "Some of these results are doubtful; see the notes after them.", "structure": {"cell": {"a": 4.838, "b": 9.02, "c": 4.925, "beta": 104.68}, "sites": [["Li", "2a", 0, 0, 0], ["Li", "2a", 0, 0.3036, 0], ["Mn", "2b", 0, 0.4822, 0.5], ["Ru", "2b", 0, 0.8, 0.5], ["O", "4c", 0.2008, 0.6421, 0.7166], ["O", "4c", 0.2479, 0.4479, 0.2701], ["O", "4c", 0.2482, 0.8449, 0.2742]], "relaxed_in": "r²SCAN+U (U = 1.7 eV on Mn)", "starting_structure": "a calculated one from the Open Quantum Materials Database"}, "values": {"electron_mass_mₑ": 4.1, "electron_masses_by_direction_mₑ": {"along a": 2.0, "along b": 4.8, "normal to the ab plane": "over 50"}, "electron_density_of_states_mass_mₑ": 9.0, "effective_density_of_conduction_states_at_300_K_per_cm3": 6.8e+20, "distance_to_the_next_conduction_band_of_its_spin_eV": 0.52, "hole_mass_mₑ": 2.8, "hole_masses_by_direction_mₑ": {"along a": 1.4, "along b": 2.6, "normal to the ab plane": "over 50"}, "hole_density_of_states_mass_mₑ": 5.7, "effective_density_of_valence_states_at_300_K_per_cm3": 3.4e+20, "distance_to_the_next_valence_band_of_its_spin_eV": 0.29}, "ground_state": {"method": "r²SCAN+U", "program": "dft", "energy_above_hull_meV_per_atom": 79, "magnetic_order": "antiferromagnetic"}, "notes_on_the_results": {"notes": ["Electrons: 1.96 mₑ along a, 4.84 along b and 100 normal to the ab plane, with a harmonic mean of 4.14. Their density-of-states mass, with all bands and valleys, is 8.98 mₑ. At the edge's own wavevector, the next band of its spin lies 0.63 eV higher. Among the states within 0.1 eV of the edge, that vertical distance falls to about 0.52 eV.", "Holes: 1.45 mₑ along a, 2.56 along b and 120 normal to the ab plane, with a harmonic mean of 2.76. Their density-of-states mass, with all bands and valleys, is 5.66 mₑ. At the edge's own wavevector, the next band of its spin lies 0.46 eV lower. Among the states within 0.1 eV of the edge, that vertical distance falls to about 0.29 eV.", "The gap of these bands, 0.41 eV, is well under HSE06's, 1.60, but HSE06 can overstate the gaps of such compounds, so either may be the nearer.", "The real crystal may be a metal, without these band edges.", "The magnetic cell is twice as large as the crystal's primitive cell. That folds the bands, so the next band can be the same one, brought from another wavevector.", "The remaining notes are on the crystal's structure and ground state.", "The crystal has moments on Ru, which has no U, and in our tests on such compounds the gap in r²SCAN+U was typically a third of HSE06's.", "The ground state leaves out spin–orbit coupling, which is strong on Ru, and can change or remove the moments, and with them the order and any gap."], "on_the_method": {"known_error": "We have no test on magnets or on bands as narrow as its electrons', whose masses depend strongly on the functional and the U, and whose real carriers often hop as small polarons."}}, "run_times": {"this_property": ["r²SCAN+U single point with band energies, 6 runs (20 atoms, 216 k-points, spin-polarised): from 18 s (bands at 2 k-points) to 2.0 min (bands at 267 k-points) on 16 vCPUs (Intel Xeon), summing to 8.0 min.", "BoltzTraP2, band interpolation and Boltzmann transport (20 atoms, 6 bands, 605 irreducible k-points): 7 s on 4 vCPUs (Intel Xeon).", "Together these used 2.1 vCPU-hours."]}}